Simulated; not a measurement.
{"formula": "Nd2Fe2Si2C", "space_group": "C2/m", "property": "electric field gradients and quadrupole couplings", "method": {"name": "r²SCAN", "program": "our DFT code", "known_error": "In our tests on 74 crystals, none a known magnet or with a U, 83 quadrupole couplings lay typically 10% from the measured ones, but small ones can be far off, and in four salts with nearly degenerate d orbitals Fe's Mössbauer splittings were mostly 1.6 to 3 times too large."}, "notes": ["The gradients are for atoms at rest. Vzz is the tensor's principal value of largest size.", "The gradients are those of the magnetic state, whose order, uneven filling of the orbitals or slight distortion can give a site a gradient or an asymmetry that the structure's symmetry forbids. Where it makes a site's atoms differ, the largest is given.", "In our tests on five metals of lanthanides with 4f in the core, each relaxed in both codes, our DFT code's and VASP's gradients at atoms other than the lanthanide and Pt differed by up to a quarter, and small ones and their asymmetries by more.", "The remaining notes are on the crystal's structure and ground state.", "Nd is calculated as trivalent, with its 4f electrons held in the core, so their moment and levels are left out. Its PAW file is pslibrary's, regenerated with an added f projector that was set by agreement with VASP.", "r²SCAN can give a metal moments that are too large, or that the real one lacks, and can choose the wrong order."], "caution": "Some of these results are doubtful; see the notes after them.", "structure": {"cell": {"a": 11.021, "b": 4.043, "c": 7.059, "beta": 130.19}, "sites": [["Nd", "4i", 0.4421, 0, 0.7036], ["Fe", "4i", 0.1957, 0, 0.0925], ["Si", "4i", 0.1723, 0, 0.7354], ["C", "2a", 0, 0, 0]], "relaxed_in": "r²SCAN", "starting_structure": "a calculated one from the Materials Project"}, "values": {"sites": {"Nd": {"Vzz_1e21_V_per_m2": null}, "Fe": {"Vzz_1e21_V_per_m2": -2.85, "asymmetry": 0.46}, "Si": {"Vzz_1e21_V_per_m2": 4.3, "asymmetry": 0.61}, "C": {"Vzz_1e21_V_per_m2": -2.74, "asymmetry": 0.33, "Vzz_axis": "towards a neighbouring Fe"}}}, "ground_state": {"method": "r²SCAN", "program": "our DFT code", "energy_above_hull_meV_per_atom": 0, "magnetic_order_without_4f_moments": "antiferromagnetic"}, "notes_on_the_results": {"notes": ["In 10²¹ V/m², Vzz comes out as +2.64 (asymmetry 0.95) at Nd. That isn't given as a value, since the 4f electrons are frozen as a round shell, which leaves out their own gradient.", "By Löwdin's projections, C's p orbital along the axis of Vzz holds 1.19 electrons, and the two across it 1.08 each on average. These counts move charge from anions to cations, so they compare only between sites with like neighbours, and to about 0.03 electron. In our tests an imbalance of under 0.2 electron followed the gradient poorly.", "At Fe and Si, a coarser mesh of k-points may change the gradient by up to a quarter, or by 0.04 × 10²¹ V/m² where it is small.", "Where the asymmetry is near 1, Vzz's sign and axis say little.", "The remaining notes are on the crystal's structure and ground state.", "In its magnetic order, a distortion strains the crystal by up to 0.3% and shifts atoms by up to 0.02 Å, which is averaged out in the structure that is given."]}, "run_times": {"this_property": ["Our DFT code, r²SCAN single point with electric field gradients, 2 runs (14 atoms, spin-polarised): 61 s (420 k-points) and 3.6 min (847 k-points) on 16 vCPUs (AMD EPYC).", "Our DFT code, r²SCAN single point (14 atoms, 420 k-points, spin-polarised): 80 s on 16 vCPUs (AMD EPYC).", "Together these used 96 vCPU-minutes."]}}